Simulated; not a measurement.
{"formula": "MgCdS2", "space_group": "R3m", "property": "refractive index and optical absorption", "method": {"name": "r²SCAN by independent particles, moved to HSE06's gap, without excitons, local fields, phonons or spin–orbit coupling", "program": "dft", "known_error": "In our tests on 54 crystals with direct gaps over 1.2 eV, it missed the refractive index measured below the gap by 3% on average, while Abbe numbers were about a quarter too high, and absorption near the edge was often only half the measured."}, "notes": ["The onsets share the error of HSE06's gap. In our tests on 150 semiconductors to which it gave 1 to 4 eV, HSE06 missed the measured gap by 0.3 eV on average, and was up to about 1 eV too narrow in ionic ones.", "The remaining notes are on the crystal's structure and ground state.", "The gap in r²SCAN is typically 20 to 30% too narrow, by our tests."], "structure": {"cell": {"a": 4.082, "c": 19.971}, "sites": [["Mg", "3a", 0, 0, 0], ["Cd", "3a", 0, 0, 0.4981], ["S", "3a", 0, 0, 0.3707], ["S", "3a", 0, 0, 0.8775]], "relaxed_in": "r²SCAN", "starting_structure": "a calculated one from the Alexandria database"}, "values": {"refractive_index_at_long_wavelengths": 2.12, "electronic_permittivity": 4.5, "refractive_index_at_589_nm": 2.21, "refractive_index_at_589_nm_by_polarisation": {"across c": 2.21, "along c": 2.22}, "birefringence_at_long_wavelengths": 0.007, "birefringence_at_589_nm": 0.002, "abbe_number": 15, "onset_of_direct_absorption_at_1_per_μm_eV": 2.98, "onset_above_band_gap_eV": 0.03, "onset_of_direct_absorption_at_10_per_μm_eV": 4.05, "direct_absorption_at_589_nm_per_μm": 0, "efficiency_of_an_ideal_solar_cell_0.5_μm_thick_by_direct_absorption_percent": 4.7}, "ground_state": {"method": "r²SCAN", "program": "dft", "energy_above_hull_meV_per_atom": 20, "magnetic_order": "none"}, "notes_on_the_results": {"notes": ["Every transition is moved up by 0.52 eV, which makes the least direct gap 2.95 eV, as in HSE06. That is also its band gap.", "The transition across r²SCAN's least direct gap, at Γ, is allowed: its Kane energy 2|p|²/m is 5.84 eV, as a mean over polarisations (8.8 across c and 0.00 along c). That is summed over the 2 transitions within about 0.03 eV of the lowest.", "Some polarisation reaches 1 per μm at 2.96 eV, and at 3.18 eV all of them do, a spread of 0.22 eV. By axis, it is first reached at 2.96 eV across c and 3.18 eV along c.", "Up to 10 eV, the mean ε₂, smoothed, has peaks of 8.0 at 6.5 eV and 8.0 at 8.7 eV.", "Sunlight (AM1.5G) offers 2.2 mA/cm² above the band gap of 2.95 eV, of which a film 500 nm thick on a mirror, with no reflection at its front, absorbs 1.9. With only the radiative loss of a perfect absorber with that gap, a film's efficiency would be 4.7%."]}, "run_times": {"this_property": ["HSE06 single point (4 atoms, 108 k-points): 8 s on 16 vCPUs (AMD EPYC).", "r²SCAN single point with independent-particle optics, 2 runs (4 atoms, 196 k-points): 5 s (1 k-point for the optics, 8 empty bands) and 36 s (19 empty bands) on 4 vCPUs (AMD EPYC).", "Together these used 4.9 vCPU-minutes."]}}